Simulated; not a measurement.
{"formula": "Ba3PdIn3Sn2", "space_group": "P-62m", "property": "Mössbauer parameters", "of": {"nucleus": "119Sn"}, "method": {"name": "r²SCAN", "program": "dft", "known_error": "In our tests its isomer shifts missed 27 measured ones by 0.12 mm/s on average, and its splittings were typically a quarter off, and too large for tin(II)."}, "notes": ["The parameters are for atoms at rest. Velocities are for the γ ray of 23.87 keV. The splitting has the sign of eQVzz, for the excited level's tabulated quadrupole moment Q of −132 mb (Stone, IAEA, INDC(NDS)-0833, 2021).", "The isomer shift is against CaSnO₃ or SnO₂, from the density at the nucleus by a straight line that is fitted to the measured shifts of 27 sites. How well it ranks similar crystals hasn't been tested.", "Spin–orbit coupling is left out, which can move the gradients at and beside In and Sn. In our tests it moved some heavy elements' by next to nothing, and Bi's in Bi₂Se₃ by over half."], "values": {"sites": {"Sn": {"isomer_shift_mm_per_s": 2.19, "quadrupole_splitting_mm_per_s": 2.56, "Vzz_1e21_V_per_m2": -30.9, "asymmetry": 0, "Vzz_axis": "along c"}}}, "structure": {"cell": {"a": 8, "c": 5.078}, "sites": [["Ba", "3f", 0.4028, 0, 0], ["Pd", "1a", 0, 0, 0], ["In", "3g", 0.7745, 0, 0.5], ["Sn", "2d", "1/3", "2/3", 0.5]], "relaxed_in": "r²SCAN", "starting_structure": "a calculated one from the Alexandria database"}, "ground_state": {"method": "r²SCAN", "program": "dft", "energy_above_hull_meV_per_atom": 103, "magnetic_order": "none"}, "notes_on_the_results": {"notes": ["By Löwdin's projections, Sn's valence shell holds 1.37 s and 2.83 p electrons, of which the p orbital along the axis of Vzz holds 1.17 electrons, and the two across it 0.83 each on average. These counts move charge from anions to cations, so they compare only between sites with like neighbours, and to about 0.03 electron. In our tests such counts followed large changes of a gradient, but not always those of about 10%. In a few test crystals an s electron was worth about +3.6 mm/s of shift, and a p electron −0.4."]}, "run_times": {"this_property": ["r²SCAN single point with electric field gradients (9 atoms, 1,600 k-points): 30 s on 16 vCPUs (Intel Xeon).", "r²SCAN single point with electric field gradients (9 atoms, 832 k-points): 63 s on 4 vCPUs (Intel Xeon).", "r²SCAN single point (9 atoms, 360 k-points): 55 s on 4 vCPUs (Intel Xeon).", "Together these used 16 vCPU-minutes."]}}